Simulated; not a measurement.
{"formula": "Fe4Ge", "space_group": "P-1", "property": "plasma frequency and Fermi velocity", "method": {"name": "r²SCAN", "program": "The DFT code and BoltzTraP2 26.3.1", "known_error": "In our tests on 28 metals, its plasma frequencies missed the measured ones by 13% in the median and were mostly too high, most of all in the magnets Fe and FeSn, at 1.7 and 2.6 times the measured."}, "notes": ["BoltzTraP2 interpolated the bands from 6918 irreducible k-points. The sums over the Fermi surface are at 300 K, without spin–orbit coupling. The plasma frequency is Drude's, unscreened. All electrons are taken to have one mean free path λ, which isn't calculated. Correlations that make electrons heavier are left out.", "These are the figures of the magnetic order that is given, and can change much with that order.", "The remaining notes are on the crystal's structure and ground state.", "r²SCAN puts the magnetic metals Cr, Fe and Co too low in energy beside many of their compounds, so one that has been made can seem unstable, most of all where that element is among its competing phases.", "r²SCAN can give a metal moments that are too large, or that the real one lacks, and can choose the wrong order."], "values": {"plasma_frequency_eV": 4.69, "rms_fermi_velocity_1e5_m_per_s": 5.22, "resistivity_times_mean_free_path_1e-16_ohm_m2": 13.5, "lowest_plasma_frequency_eV": 4.42, "highest_plasma_frequency_eV": 4.89, "resistivity_times_mean_free_path_along_best_axis_1e-16_ohm_m2": 12.6, "resistivity_times_mean_free_path_along_worst_axis_1e-16_ohm_m2": 14.8, "spin_polarisation_of_current_percent": 73}, "structure": {"cell": {"a": 4.774, "b": 4.732, "c": 6.318, "alpha": 71.31, "beta": 77.89, "gamma": 64.09}, "sites": [["Fe", "2i", 0.0577, 0.232, 0.3944], ["Fe", "2i", 0.2541, 0.2537, 0.999], ["Fe", "2i", 0.3451, 0.7577, 0.8009], ["Fe", "2i", 0.4319, 0.2592, 0.594], ["Ge", "2i", 0.1601, 0.7343, 0.2145]], "relaxed_in": "r²SCAN", "starting_structure": "a guess, made by putting other elements into another crystal's structure, and relaxing or resizing it with learned potentials"}, "ground_state": {"method": "r²SCAN", "program": "dft", "energy_above_hull_meV_per_atom": 5, "magnetic_order": "ferromagnetic"}, "notes_on_the_results": {"notes": ["The plasma frequency is 4.89 eV at 7° from [011], 4.74 at 19° from [01−1] and 4.42 at 11° from the normal to the bc plane, with a root mean square of 4.69.", "The resistivity times λ is 12.6 × 10⁻¹⁶ Ω m² at 5° from [01−1], 13.2 at 23° from [1−1−1] and 14.8 at 12° from a, with a harmonic mean of 13.5.", "The mean plasma frequency is 4.36 eV for the majority spin and 1.73 eV for the minority spin, which add in squares. In these sums the two spins have 0.19 and 0.18 states per eV and atom, with root-mean-square velocities of 6.82 and 2.74 × 10⁵ m/s. With one relaxation time, the current's spin polarisation is 73%, in favour of the majority spin."]}, "run_times": {"this_property": ["r²SCAN single point with band energies, 29 runs (10 atoms, 770 k-points, spin-polarised): from 48 s (bands at 295 k-points) to 80 s (bands at 433 k-points) on 16 vCPUs (AMD EPYC), summing to 31 min.", "BoltzTraP2, band interpolation and Boltzmann transport, 3 runs (10 atoms, 13 bands): from 15 s (316 irreducible k-points) to 35 s (2,342 irreducible k-points) on 4 vCPUs, summing to 69 s.", "BoltzTraP2, band interpolation and Boltzmann transport (10 atoms, 13 bands, 6,918 irreducible k-points): 2.6 min on 32 vCPUs (AMD EPYC).", "Together these used 9.6 vCPU-hours."]}}